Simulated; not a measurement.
{"formula": "La5YN6", "space_group": "C2/m", "property": "Seebeck coefficient against doping and temperature", "of": {"carriers": "electrons"}, "method": {"name": "Boltzmann equation at a constant relaxation time, on HSE06's bands with spin–orbit coupling, as our own script fitted them to its levels and r²SCAN's", "program": "The DFT code and BoltzTraP2 26.3.1", "known_error": "In our tests on 16 doped crystals with gaps under 1 eV in r²SCAN, it missed 66 measured coefficients by 20 μV/K in the median, and nine in ten by under 70."}, "notes": ["BoltzTraP2 interpolated the bands from 546 k-points that symmetry leaves distinct, and misses further points near the edges by about 2 meV.", "Each mass is that of one parabolic band with as many electrons and the same conductivity or Seebeck coefficient. Those are of the electrons alone, and count the undoped crystal's own among them.", "The values without an axis are for grains of all orientations side by side. In so low a symmetry the axes are the conductivity's principal ones, which are found anew at each doping and temperature.", "While one sign of carrier conducts, the coefficient depends on how the relaxation time changes with energy, and not on its length. The second set of values has scattering in proportion to the density of states, which in doped crystals missed measurements by more, nearly always falling short, and sometimes had the wrong sign.", "The highest power factor is sought among the dopings of 10¹⁷ to 10²¹ per cm³ that give the coefficient the carriers' own sign, and leave the Fermi level within 0.5 eV of the gap.", "Doping only moves the Fermi level in the static crystal's bands, which is crude at 10²¹ per cm³. Phonon drag and polarons are left out, and whether the crystal can be so doped or so heated isn't calculated."], "caution": "Some of these results are doubtful; see the notes after them.", "values": {"net_doping_per_cm3": [1e+18, 1e+19, 1e+20, 1e+21], "seebeck_coefficient_microvolt_per_K": {"300 K": [-450, -256, -96, -22], "600 K": [-539, -346, -163, -45], "900 K": [-332, -387, -210, -67]}, "seebeck_coefficient_with_scattering_by_density_of_states_microvolt_per_K": {"300 K": [-391, -204, -62, -13], "600 K": [-486, -292, -117, -22], "900 K": [-436, -341, -160, -35]}, "seebeck_coefficient_by_axis_microvolt_per_K": {"best conducting": {"300 K": [-446, -254, -95, -24], "600 K": [-538, -345, -163, -48], "900 K": [-247, -389, -211, -72]}, "second": {"300 K": [-446, -253, -95, -24], "600 K": [-537, -343, -161, -45], "900 K": [-360, -385, -213, -65]}, "third": {"300 K": [-457, -262, -97, -18], "600 K": [-542, -350, -166, -40], "900 K": [-400, -387, -206, -62]}}, "conductivity_over_relaxation_time_1e18_per_ohm_m_s": {"300 K": [0.1, 1.0, 9.7, 73], "600 K": [0.098, 0.96, 9.2, 72], "900 K": [0.24, 0.94, 8.8, 71]}, "conductivity_over_relaxation_time_by_axis_1e18_per_ohm_m_s": {"best conducting": {"300 K": [0.11, 1.1, 10, 77], "600 K": [0.1, 1.0, 9.5, 76], "900 K": [0.26, 0.97, 9.1, 76]}, "second": {"300 K": [0.11, 1.1, 9.6, 77], "600 K": [0.098, 0.97, 9.2, 75], "900 K": [0.24, 0.92, 8.7, 73]}, "third": {"300 K": [0.096, 0.96, 9.4, 66], "600 K": [0.094, 0.93, 9.1, 65], "900 K": [0.22, 0.92, 8.6, 64]}}, "undoped_seebeck_coefficient_microvolt_per_K": {"600 K": -292, "900 K": -237}, "undoped_seebeck_coefficient_with_scattering_by_density_of_states_microvolt_per_K": {"600 K": -588, "900 K": -432}, "undoped_seebeck_coefficient_by_axis_microvolt_per_K": {"best conducting": {"600 K": -139, "900 K": -118}, "second": {"600 K": -350, "900 K": -278}, "third": {"600 K": -414, "900 K": -341}}, "undoped_conductivity_over_relaxation_time_1e18_per_ohm_m_s": {"600 K": 0.0093, "900 K": 0.2}, "undoped_conductivity_over_relaxation_time_by_axis_1e18_per_ohm_m_s": {"best conducting": {"600 K": 0.01, "900 K": 0.22}, "second": {"600 K": 0.0092, "900 K": 0.2}, "third": {"600 K": 0.0085, "900 K": 0.18}}, "undoped_carriers_of_each_sign_per_cm3": {"600 K": 6.9e+16, "900 K": 1.6e+18}, "fermi_level_above_the_conduction_band_bottom_eV": {"300 K": [-0.07, 0.0, 0.1, 0.43], "600 K": [-0.19, -0.07, 0.08, 0.43], "900 K": [-0.28, -0.16, 0.04, 0.42]}, "conductivity_mass_in_electron_masses": {"300 K": [0.27, 0.27, 0.29, 0.38], "600 K": [0.29, 0.29, 0.3, 0.39], "900 K": [0.31, 0.31, 0.32, 0.4]}, "seebeck_mass_in_electron_masses": {"300 K": [0.71, 0.71, 0.73, 0.74], "600 K": [0.73, 0.73, 0.75, 0.75], "900 K": [0.75, 0.75, 0.75, 0.76]}, "highest_power_factor_over_relaxation_time_1e10_W_per_m_K2_s": {"300 K": 9.3, "600 K": 25, "900 K": 43}, "doping_at_that_power_factor_per_cm3": {"300 K": 5e+19, "600 K": 1e+20, "900 K": 3e+20}, "seebeck_coefficient_at_that_power_factor_microvolt_per_K": {"300 K": -134, "600 K": -137, "900 K": -144}, "gap_of_these_bands_eV": 0.74}, "structure": {"cell": {"a": 6.42, "b": 11.121, "c": 6.408, "beta": 109.45}, "sites": [["La", "2a", 0, 0, 0], ["La", "4g", 0, 0.3361, 0], ["La", "4h", 0, 0.1673, 0.5], ["Y", "2d", 0, 0.5, 0.5], ["N", "4i", 0.2609, 0, 0.7464], ["N", "8j", 0.2417, 0.3397, 0.7436]], "relaxed_in": "r²SCAN", "starting_structure": "a calculated one from the Alexandria database"}, "ground_state": {"method": "r²SCAN", "program": "dft", "energy_above_hull_meV_per_atom": 36, "magnetic_order": "none"}, "notes_on_the_results": {"notes": ["The bands are r²SCAN's, corrected by a fit to HSE06's own levels at 52 k-points. Near the edges the fit misses a point that is left out of it by about 19 meV, on average.", "The bands have a gap of 0.74 eV, against a gap of 0.22 eV in r²SCAN with spin–orbit coupling. HSE06 places f bands only roughly, so these results would be unreliable if the narrow f bands of La lay near a band edge, which this calculation doesn't tell.", "Within 0.3 eV of their bottom, the conduction bands have minima at the zone-boundary point k = (0, 1, 0) (one valley) and at the zone-boundary point k = (0.5, 0.5, −0.5) (2 valleys, 0.01 eV higher). Here k is in the reciprocal axes of the conventional cell. Near the valence band's top the fit misses one of HSE06's own levels by 38 meV. Valleys with a barrier of under 15 meV between them count as one.", "The undoped crystal's own electrons and holes change the coefficient by 10 μV/K or more up to 10¹⁹ per cm³ at 900 K, and the second set's often at heavier doping and lower temperature too. Those values hang on the gap, and on giving electrons and holes the same relaxation time.", "The undoped values hang on the gap, and the coefficient above all on the assumption that electrons and holes have the same relaxation time. At 600 K they hold only for a perfect crystal, since a real one's defects can outnumber so few carriers. At 300 K the gap is too wide for the sums to give them.", "The remaining notes are on the crystal's structure and ground state.", "In r²SCAN, a gap as narrow as this crystal's is often half the real one, or less."]}, "run_times": {"this_property": ["r²SCAN+SOC single point with band energies, 9 runs (12 atoms, 100 k-points): from 9 s (bands at 7 k-points) to 2.2 min (bands at 132 k-points) on 16 vCPUs, summing to 8.1 min.", "Gaussian-process model of a hybrid's correction to the bands, 4 runs: 4 to 5 s each on 4 vCPUs (Intel Xeon), summing to 18 s.", "HSE06+SOC single point with band energies, 3 runs (12 atoms, 3×3×3 k-mesh, light settings): from 62 s (bands at 18 k-points) to 2.1 min (bands at 12 k-points) on 16 vCPUs, summing to 4.4 min.", "BoltzTraP2, band interpolation and Boltzmann transport (12 atoms, 12 bands, 546 irreducible k-points): 6 s on 4 vCPUs (Intel Xeon).", "BoltzTraP2, band interpolation and search for valleys (12 atoms, 12 bands, 546 irreducible k-points): 3 s on 4 vCPUs (Intel Xeon).", "Together these used 3.4 vCPU-hours."]}}